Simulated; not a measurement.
{"title": "Diffusion of N through CoSi, as an interstitial", "series": ["Light impurities in CoSi, between the sites", "N in silicides, between the sites"], "method": "Plane-wave PAW DFT in VASP 6.6.1, in a neutral periodic cell of the ideal crystal, of fixed size, with no spin–orbit coupling. The supercells have no spin, though PBEsol tested the guest's main structures for a moment. The learned potentials PET-OMat-S 1.0 and PET-MAD-S 1.6 proposed structures and shaped the optimiser's steps, and give none of the values. r²SCAN relaxed them with quicker settings: a coarse 2×2×2 k-mesh, a smearing of 0.2 eV, a cutoff of 400 eV, and softer PAW datasets, some with fewer semicore shells. Those also gave the guest's force constants, by central differences with the host held still. Its final energies are single points at 500 eV, with the recommended or harder datasets, on a 5×5×5 mesh in the coarse mesh's density (Harris's energy), extrapolated from a smearing of 0.1 eV to none. For those each structure was given any symmetry that it had within 0.1 Å, and stretched to those datasets' lattice, which was relaxed at 800 eV. r²SCAN+rVV10, PBEsol and RPBE gave single points at those structures on the coarse mesh, stretched to each one's own lattice (for r²SCAN+rVV10 only to first order, by the pressure), and take r²SCAN's correction for the mesh and its force constants. Each relaxed its own gases and elements.", "search": "Between them the potentials found 12 forms and tried 82 paths. r²SCAN's runs on those that could matter numbered 13 for single points, 2 for relaxations and 3 for searches for saddles. Each new saddle that converged was followed down to its ends. Twenty random cases were searched again, harder and from another seed but with the same potentials. They gave no path that was over 0.02 eV (1%) lower. The guest may push out a host atom that stays near, but the crystal has no other defect. In a real film, grain boundaries are often much faster than the lattice.", "definitions": "A migration barrier is the highest saddle of the lowest path found on which the guest can travel without end in those directions, over its lowest form. Directions are on the conventional cell's three axes. The diffusivity is a lone interstitial's, from harmonic transition-state theory for each hop found, summed over the crystal's network of them. It counts only the guest's own vibrations, and leaves out the host's, tunnelling, recrossing, expansion, melting and changes of phase. The theory fails where a barrier is under a few kT, and an error of 0.1 eV is 0.75 decades at 400 °C. The activation energy and D₀ are those of the tangent to ln D against 1/kT. The permeability is the interstitials' steady flux times a film's thickness, with 1 bar of each named gas on one side and no guest on the other. It assumes a dilute solution, surfaces in equilibrium with the gases, and that no compound of the guest forms, so under a reactive gas it's only a coefficient, to be scaled down to the guest's real activity. A relaxation volume is the defect's swelling of the crystal at a fixed shape: the rise in the cell's pressure times its volume, over the bulk modulus for an even scaling of the perfect crystal. A free crystal's can differ much where the crystal is anisotropic or its atoms shift under pressure, and a small one even in sign. The strain energy is roughly what the even swelling would release, and hasn't been taken off.", "known_errors": "The main method was set against measurements of B, C, N or O in compounds: 1 of its activation energies was off by 8% (0.17 eV too high). That had too few cases for a verdict. Any other quantity here is unchecked. In tests, a still finer mesh moved barriers by up to 0.04 eV (3%) in eight cases, harder datasets at 600 eV by up to 0.01 eV (1%) in six, and a self-consistent density by as much in five. The fine mesh's own correction can be 0.2 eV (about 10%), so the path that the coarse one chose may not be quite the lowest. The cell's size wasn't tested. Relaxation volumes come from the coarse mesh, and were up to 12% off for five interstitials, and probably about 20% for copper's vacancy, though one doubtful test gave 50%. A hop that seemed to lie well under the highest had only one single point, which can miss its top.", "host": {"name": "CoSi", "structure": "FeSi type", "space_group": "P2_13 (198)", "r²SCAN lattice constants, Å": [4.384, 4.384, 4.384], "r²SCAN bulk modulus, under a uniform stretch with no relaxation, GPa": 252, "supercell": "128 sites, about 12 Å or more from their images", "formation energy, eV per atom": {"r²SCAN": -0.51, "r²SCAN+rVV10": -0.53, "PBEsol": -0.74, "RPBE": -0.56}, "r²SCAN mean Bader charges, e": {"Co": -0.54, "Si": 0.54}}, "values": {"migration barrier in all three dimensions, eV": {"static": {"r²SCAN": 1.08, "r²SCAN+rVV10": 1.09, "PBEsol": 0.98, "RPBE": 0.94}, "with zero-point energies": {"r²SCAN": 1.05, "r²SCAN+rVV10": 1.06, "PBEsol": 0.95, "RPBE": 0.91}}, "agreement": "r²SCAN, r²SCAN+rVV10, PBEsol and RPBE put the lowest static barrier from 0.94 to 1.09 eV, a spread of 14% of r²SCAN's value.", "diffusivity": {"log₁₀ D, with D in m²/s": {"100 °C": {"r²SCAN": -21.3, "r²SCAN+rVV10": -21.3, "PBEsol": -19.7, "RPBE": -19.3}, "400 °C": {"r²SCAN": -14.9, "r²SCAN+rVV10": -14.9, "PBEsol": -13.9, "RPBE": -13.8}, "800 °C": {"r²SCAN": -12.0, "r²SCAN+rVV10": -12.0, "PBEsol": -11.3, "RPBE": -11.2}}, "activation energy at 400 °C, eV": {"r²SCAN": 1.06, "r²SCAN+rVV10": 1.07, "PBEsol": 0.95, "RPBE": 0.91}, "log₁₀ D₀ at 400 °C, with D₀ in m²/s": {"r²SCAN": -7.0, "r²SCAN+rVV10": -6.9, "PBEsol": -6.8, "RPBE": -6.9}}, "log₁₀ of the permeability, in atoms m⁻¹ s⁻¹": {"under N₂": {"100 °C": {"r²SCAN": -36.5, "r²SCAN+rVV10": -35.3, "PBEsol": -32.2, "RPBE": -37.0}, "400 °C": {"r²SCAN": -12.4, "r²SCAN+rVV10": -11.7, "PBEsol": -9.9, "RPBE": -12.7}, "800 °C": {"r²SCAN": -1.2, "r²SCAN+rVV10": -0.8, "PBEsol": 0.4, "RPBE": -1.4}}, "under NH₃ and H₂": {"100 °C": {"r²SCAN": -39.7, "r²SCAN+rVV10": -38.6, "PBEsol": -38.7, "RPBE": -38.0}, "400 °C": {"r²SCAN": -11.7, "r²SCAN+rVV10": -11.0, "PBEsol": -11.0, "RPBE": -10.7}, "800 °C": {"r²SCAN": 1.5, "r²SCAN+rVV10": 1.9, "PBEsol": 2.0, "RPBE": 2.1}}}}, "the lowest form, in r²SCAN": {"form": "The guest lies 1.31 Å from the nearest site, which is one of Si.", "guest's nearest atoms' distances, Å": {"Si": [1.69, 1.7], "Co": [1.81, 1.98, 2.07]}, "guest's Bader charge, e": -1.92, "guest's Bader volume, Å³": 9.3, "quanta of the guest's vibrations, meV": [51, 85, 115], "relaxation volume, Å³": 10.3, "strain energy of the fixed cell, eV": 0.06, "atoms around the guest (x y z from it, Å)": "Si 1.02 -0.84 1.06; Si -0.12 0.90 -1.44; Co -1.67 -0.70 0.01; Co -0.15 1.70 1.00; Co 0.73 -1.49 -1.24; Si 2.16 1.61 0.09; Si -2.33 1.61 0.09; Co -0.16 -2.79 0.95; Si -1.53 -1.46 -2.16; Si -1.50 -1.45 2.27; Co 3.03 -0.58 0.05; Co 2.06 0.73 -2.17; Co 2.10 0.73 2.26; Si -0.09 0.76 3.10; Co -2.32 0.73 -2.13; Co 0.79 2.93 -1.24; Co -2.34 0.71 2.22"}, "the highest saddle for travel in all three dimensions, in r²SCAN": {"on a hop in which": "the guest moves 1.71 Å", "form": "The guest lies 1.35 Å from the nearest site, which is one of Si.", "guest's nearest atoms' distances, Å": {"Si": [1.68, 1.82], "Co": [1.77, 1.84]}, "guest's Bader charge, e": -1.95, "guest's Bader volume, Å³": 9.5, "quanta of the guest's vibrations across the path, meV": [86, 114], "relaxation volume, Å³": 11.8, "strain energy of the fixed cell, eV": 0.08, "atoms around the guest (x y z from it, Å)": "Si -0.18 1.57 -0.58; Co 1.06 -1.28 -0.60; Si 0.79 -0.19 1.63; Co -1.57 -0.11 0.95; Si -1.46 -0.93 -1.34; Co -0.14 2.17 1.73; Co 2.15 1.22 -1.45; Co -0.10 -2.31 1.70; Si 0.81 -0.13 -2.76; Co -2.33 1.23 -1.39; Si 2.15 2.06 0.80; Co 3.02 -0.11 0.78; Si -2.28 2.10 0.87; Si -0.04 -3.24 -0.56; Si 2.19 -2.39 0.88; Si -2.28 -2.35 0.85; Co -0.09 2.12 -2.71; Co -0.10 -2.27 -2.66"}, "path": {"about": "These hops can be repeated without end, with any steps between forms that differ by under 0.35 Å, which are taken to have no barrier and aren't listed. Energies here are r²SCAN's with the quicker settings, which can be 0.1 eV or more off, over form A, which is the lowest. A form with no energy wasn't fully relaxed in DFT, and its shape may be a learned potential's.", "forms": {"A": {"energy, eV": 0.0, "form": "The guest lies 1.31 Å from the nearest site, which is one of Si.", "guest's nearest atoms' distances, Å": {"Si": [1.69, 1.7], "Co": [1.81, 1.98, 2.07]}}, "B": {"energy, eV": null, "form": "The guest lies 1.72 Å from the nearest site, which is one of Si.", "guest's nearest atoms' distances, Å": {"Si": [1.82, 1.83, 1.83], "Co": [1.98, 1.98, 1.99]}}}, "hops": [{"from": "A", "to": "B", "in which": "the guest moves 1.43 Å", "top, eV": 1.06}, {"from": "B", "to": "A", "in which": "the guest moves 1.43 Å", "top, eV": 1.06}, {"from": "A", "to": "A", "in which": "the guest moves 1.71 Å", "top, eV": 1.06}]}, "run_times": ["a perfect crystal, relaxed in r²SCAN in VASP, 4 runs (2 to 8 atoms): 74 to 259 s each on 32 vCPUs (AMD EPYC, Intel Xeon).", "a perfect crystal, relaxed in PBEsol in VASP, 3 runs (2 to 8 atoms): 35 to 140 s each on 32 vCPUs (AMD EPYC, Intel Xeon).", "a perfect crystal, relaxed in RPBE in VASP, 3 runs (2 to 8 atoms): 33 to 172 s each on 32 vCPUs (AMD EPYC, Intel Xeon).", "a perfect crystal, relaxed in r²SCAN+rVV10 in VASP, 3 runs (2 to 8 atoms): 77 to 322 s each on 32 vCPUs (AMD EPYC, Intel Xeon).", "a reference gas, relaxed in r²SCAN in VASP, with its vibrations, 3 runs (2 to 4 atoms): 197 to 542 s each on 16 vCPUs (AMD EPYC).", "a reference gas, relaxed in PBEsol in VASP, with its vibrations, 3 runs (2 to 4 atoms): 131 to 211 s each on 16 vCPUs (AMD EPYC).", "a reference gas, relaxed in RPBE in VASP, with its vibrations, 3 runs (2 to 4 atoms): 90 to 210 s each on 16 vCPUs (AMD EPYC).", "a reference gas, relaxed in r²SCAN+rVV10 in VASP, with its vibrations, 3 runs (2 to 4 atoms): 550 to 1,448 s each on 16 vCPUs (AMD EPYC).", "single points in r²SCAN and r²SCAN+rVV10 in VASP, with Bader charges by critic2, and r²SCAN's levels on the fine mesh, 4 runs (128 to 129 atoms): 3,190 to 7,684 s each on 32 vCPUs (AMD EPYC, Intel Xeon).", "a PBEsol single point in VASP, on the coarse mesh, 4 runs (128 to 129 atoms): 506 to 1,046 s each on 16 vCPUs (AMD EPYC).", "a RPBE single point in VASP, on the coarse mesh, 4 runs (128 to 129 atoms): 1,059 to 1,433 s each on 16 vCPUs (AMD EPYC, Intel Xeon).", "a search for forms and paths with the learned potential PET-OMat-S 1.0, which only proposes structures (129 atoms): 598 s on 8 vCPUs (Intel Xeon).", "a search for forms and paths with the learned potential PET-MAD-S 1.6, which only proposes structures (129 atoms): 1,420 s on 8 vCPUs (Intel Xeon).", "the choice of the next runs, with any further paths from the learned potential PET-OMat-S 1.0, 6 runs: 1 to 84 s each on 4 vCPUs (AMD EPYC, Intel Xeon).", "a r²SCAN single point in VASP, to screen a proposed structure, 13 runs (129 atoms): 929 to 2,512 s each on 16 vCPUs (AMD EPYC, Intel Xeon).", "a r²SCAN relaxation in VASP, with the guest's force constants, 2 runs (129 atoms): 3,556 to 6,940 s each on 32 vCPUs (AMD EPYC).", "a r²SCAN search for a saddle in VASP, with the guest's force constants and a descent to its ends, 3 runs (129 atoms): 3,383 to 16,328 s each on 32 vCPUs (AMD EPYC, Intel Xeon).", "PBEsol single points in VASP, with and without spin, 2 runs (129 atoms): 1,224 to 2,846 s each on 16 vCPUs (AMD EPYC, Intel Xeon)."]}